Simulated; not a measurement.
{"film": "amorphous InGaZnO₄ of low density (4.75 g/cm³)", "defect": "one added H", "method": "Plane-wave PAW DFT in VASP 6.6.1, with the potentials In_d, Ga_d_GW, Zn, O and H, at 450 eV, in a periodic amorphous cell of about 72 metal atoms, made self-consistent at the one k-point (¼, ¼, ¼). Each run begins with a rough one in PBEsol, which in a charged cell gives a BRMIX warning, as it starts from neutral atoms. Every run is a single point at a structure that r²SCAN relaxed in our DFT code, in a cell that a learned potential had quenched. A defect's structure is a minimum from a search about one site. It needn't be the lowest there, nor its charge the stable one. The cell has one defect for about 100 O, and a uniform background cancels any charge. Its O are matched to the perfect film's by the least movement, which also names any vacant site, and a distance from the defect is from the nearest of that site and its H. r²SCAN and LAK are meta-GGAs, and HSE06 is a screened hybrid. A shift is a core electron's binding energy, as XPS sees it, less its element's mean in the perfect cell. An initial-state shift has no hole, and is that of the depth of r²SCAN's 1s level, for the metals too. A shift with the hole comes from the cost in total energy of taking an electron from one atom's O 1s, In 3d, Ga 2p or Zn 2p shell and out of the cell, while the valence electrons relax, without spin, and the atoms and the other core electrons are held. That cost less the 1s level's depth is set against its mean over eight O, or two atoms of that metal, drawn at random from the perfect cell, and the difference is added to the initial-state shift. A defect's cell is aligned with the perfect one on the levels of the half of the atoms that lie furthest from the defect. The atoms described are any hydroxyl's O, the nearest metal to any H on metal and, where electrons are trapped, the nearby metal or pair of metals whose spheres gain most s electrons in r²SCAN. Beside an H, those must also match the metals that hold the electrons in our DFT code. If that leaves no O or no metal, the most changed one is added, which is that within 4 Å whose 1s level the defect moves most, up or down. In, Ga and Zn count as bonded to O within 2.65, 2.35 and 2.5 Å, and to H within 2.45, 2.2 and 2.25, and H to O within 1.3.", "film's_making": "The film is modelled by 8 cubic, periodic and stoichiometric cells of 168 atoms, with no surface and no hydrogen of their own. A learned potential cooled each from a melt, at 10 K/ps from 1,900 to 700 K, in a swollen box that it then released, which left it less dense, with wider voids. r²SCAN relaxed the cells to zero pressure, though a cube keeps a shear stress of about 1 GPa, and aged them: it put a vacancy (neutral, and +2) or a proton at each O, or a hydride beside each metal atom, relaxed, undid that and relaxed again, and kept any form that was over 0.04 eV lower with no O–O or metal–metal bond. A wider search can still find lower ones. A sputtered or ALD film isn't made so, and its structure may differ.", "known_errors": "An initial-state shift can have the wrong sign beside a defect: in our first 450 or so defects, r²SCAN's hole added 0.4 to 1.0 eV at a hydroxyl, and took 0.3 to 1.0 eV from a metal with trapped electrons, 0.2 ± 0.1 from a hydride's metal and 0.1 ± 0.2 from an O beside a vacancy. Beside a charged defect that was alone, with no free carriers, the shifts would be roughly 0.2 eV higher for each positive charge and lower for each negative one, which can be 100% of them, and that isn't added. The few drawn atoms leave the zero of the shifts with a hole unsure by about 0.04 eV, or 8% of a shift of 0.5 eV. In five defects' cells, a cutoff of 600 eV or four k-points moved r²SCAN's shifts by at most 0.01 eV, or 2% of their mean size. Between gases, such shifts were within about 5% of those of PySCF with all electrons, though each metal had only two or three gases. No larger cell was tried, and no second code has repeated a film.", "lab_check": "Against hydroxyls' measured O 1s shifts in eight crystalline hydroxides and oxyhydroxides, r²SCAN's were 14% (0.16 eV) off on average, mostly too small, which passes our bar of 25%. LAK's and HSE06's were 12% off. In amorphous InGaZnO₄, ZnGa₂O₄ and ZnAl₂O₄, seven separations of O 1s from a metal's line, less the same in that metal's own oxide, were 92% (0.23 eV) off in r²SCAN, which misses that bar, though the sources themselves scatter by 0.1 to 0.3 eV. The shifts of metal–metal bonds in GaSe and InSe had the right sign and were 33% too small, but are too few for a test. No shift at a vacancy or a hydride was checked.", "series": "XPS shifts: added H atoms in amorphous InGaZnO₄ of low density (4.75 g/cm³)", "cell": {"name": "cell 3, site 119", "atoms_with_no_defect": "In24 Ga24 Zn24 O96", "side_Å": 13.65, "film's_density_g/cm³": 4.75}, "charge": "−1", "hydrogen_is": "H on metal", "atoms_within_4_Å_of_the_defect_or_described_below,_by_their_numbers_in_this_cell,_xyz_in_Å": "H 168: 0.00 0.00 0.00; Zn 63: 1.05 -0.72 1.13; In 15: -1.63 -0.67 -0.40; O 145: 1.75 -1.78 -0.61; O 82: -2.24 0.67 1.30; O 75: -1.01 2.55 -0.43; O 112: -0.72 -1.37 -2.39; Zn 55: 0.86 2.80 -0.03; O 119: 2.13 1.73 -1.10; O 122: 0.74 0.05 2.91; In 8: 2.90 -0.20 -1.22; O 118: 2.98 -0.07 1.06; O 124: 0.43 -2.51 1.97; Ga 42: 0.68 -2.52 -1.98; In 16: -1.22 0.51 3.12; O 103: -2.31 -2.49 0.25; Ga 39: -2.57 2.27 0.50; O 95: -3.25 0.11 -1.38; O 164: 2.03 3.02 1.46; O 86: 0.04 -3.86 -0.94", "about_this_form": ["This form came from a search for H on metal, which usually isn't the lowest at this charge: in r²SCAN a hydroxyl beside a metal–metal bond is often lower."], "atoms": [{"line": "O 1s of atom 86", "is": "the most changed O within 4 Å", "neighbours_(and_how_many_O_each_metal_has)": "Ga at 1.82 Å (4 O), Zn at 1.92 Å (4 O), In at 2.14 Å (6 O)", "from_the_defect_Å": 3.97, "in_the_perfect_film": "Ga at 1.80 Å (4 O), Zn at 1.97 Å (4 O), In at 2.13 Å (5 O)", "moved_from_there_Å": 0.29, "initial-state_shift_in_r²SCAN_eV": -0.64, "of_which_the_change_from_the_perfect_film_eV": -0.5, "shift_with_the_hole_eV": {"r²SCAN": -0.6, "LAK": -0.61, "HSE06": -0.63}}, {"line": "Zn 2p of atom 63", "is": "the nearest metal to an H on metal", "neighbours": "O at 1.97, 2.03, 2.06 and 2.16 Å; H at 1.71 Å; nearest metal In at 2.99 Å", "from_the_defect_Å": 1.71, "in_the_perfect_film": "O at 1.91, 1.92, 1.98 and 1.99 Å; nearest metal In at 2.90 Å", "moved_from_there_Å": 0.1, "initial-state_shift_in_r²SCAN_eV": 0.18, "of_which_the_change_from_the_perfect_film_eV": 0.38, "shift_with_the_hole_eV": {"r²SCAN": -0.23, "LAK": -0.21, "HSE06": -0.26}}], "other_atoms_within_4_Å": {"columns": "the atom (and its neighbours), its distance from the defect in Å, its initial-state shift in r²SCAN, and the change in that from the perfect film, in eV", "rows": ["In 15 (4 O and 1 H, was 5 O) 1.81 0.27 0.01", "O 145 (In2GaZn) 2.57 -0.04 -0.38", "O 82 (In2Ga) 2.68 -0.22 -0.41", "O 75 (InGaZn) 2.78 0.09 -0.02", "O 112 (InGa2) 2.84 0.29 0.12", "Zn 55 (4 O) 2.93 0.27 0.06", "O 119 (InZn3) 2.96 -0.15 0.15", "O 122 (In2Zn) 3.00 -0.64 -0.26", "In 8 (5 O, was 6 O) 3.15 0.30 0.02", "O 118 (In2Zn2) 3.16 -0.17 -0.28", "O 124 (In3Zn, was In2Zn) 3.22 -0.28 0.31", "Ga 42 (4 O) 3.27 -0.37 -0.46", "In 16 (4 O) 3.39 -0.29 -0.21", "O 103 (In2Zn) 3.40 -0.16 -0.22", "Ga 39 (4 O) 3.46 0.06 -0.17", "O 95 (InGa2) 3.53 0.14 -0.01", "O 164 (GaZn2) 3.92 -0.19 0.04"]}, "initial-state_shifts_in_r²SCAN_of_the_cell's_96_O": {"mean_change_from_the_perfect_film_of_the_12_within_4_Å_eV": -0.12, "greatest_eV": {"here": 0.7, "at_the_same_sites_in_the_perfect_film": 0.85}, "number_over_+0.8_eV": {"here": 0, "at_the_same_sites_in_the_perfect_film": 1}}, "rough_addition_to_the_shifts_beside_the_defect_if_it_were_alone,_with_no_background_or_free_carriers,_as_a_point_charge_in_the_film's_calculated_static_permittivity_eV": -0.31, "mean_seconds_for_one_hole_on_16_vCPUs,_with_the_last_two_starting_from_r²SCAN's_orbitals": {"the start in PBEsol": 271, "r²SCAN": 424, "LAK": 446, "HSE06": 2306}, "run_times": ["r²SCAN ground state, with core levels and field gradients, in VASP, 2 runs (168 to 169 atoms): 738 to 928 s each on 16 vCPUs (AMD EPYC, Intel Xeon).", "single points with a core hole in r²SCAN, then LAK, then HSE06, in VASP, 2 runs (169 atoms): 3,010 to 3,886 s each on 16 vCPUs (AMD EPYC).", "LAK ground state, with core levels and field gradients, in VASP (169 atoms): 1,074 s on 16 vCPUs (AMD EPYC).", "HSE06 ground state, with core levels and field gradients, in VASP (169 atoms): 2,466 s on 16 vCPUs (AMD EPYC)."]}